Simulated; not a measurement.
{"title": "On CoCl₂(10-14), one Co atom takes 1 N₂H₄", "sort": "ligand addition", "process": "A model of a step in thermal atomic layer etching. Materials and reagents are varied systematically, so this pair needn't be a known or workable etch.", "surface": "CoCl₂(10-14). The reacting atom is one of the top Co atoms, chosen for its low coordination. It starts with 5 Cl as neighbours, of which no Cl is terminal.", "notation": "Each energy is that of its equation's right side less the left, so it's negative where energy is released. What isn't in square brackets is a gas.", "series": [{"series": "On chlorides, heavier halides and chlorinated surfaces, a metal atom takes 1 N₂H₄", "what_changes": "the surface", "here": "CoCl₂(10-14)"}, {"series": "On the (10-14) face of a dichloride of the CdCl₂ type, a metal atom takes 1 N₂H₄", "what_changes": "the compound", "here": "CoCl₂"}, {"series": "On CoCl₂(10-14), one Co atom takes 1 of a neutral base", "what_changes": "the ligand", "here": "N₂H₄"}, {"series": "On CoCl₂(10-14), one Co atom takes one N₂H₄ after another", "what_changes": "their number", "here": 1}], "method": {"slab": "The slab was cut from the crystal, at r²SCAN+rVV10's lattice, as a stoichiometric and nonpolar one whose ending the learned potential PET-MAD chose. Both its sides were relaxed in r²SCAN+rVV10 before its lowest atoms were held. Its ions start in high spin, all parallel. The searches for lower electronic states keep that order, and no Hubbard U is used. For this record DFT relaxed all but the 18 held atoms of the slab's 72 (Co₂₄Cl₄₈), in a periodic cell of 12.70 by 12.70 Å at 67° (1.49 nm²) that is 27.5 Å high.", "dft": "Plane-wave PAW DFT in our DFT code, with a cutoff of 570 eV (around which the plane waves fade out), the Γ point alone, Gaussian smearing of 0.02 eV and a dipole correction. Each gas is one molecule in a box, at the same cutoff. Structures were converged on r²SCAN+rVV10's own forces, to 0.03 eV/Å unless a doubt says otherwise, by our optimiser, in which a learned potential only chooses the next point. Each energy is then a single point with a search for lower electronic states, magnetic ones included. The values in HSE06-D3(BJ), rev-vdW-DF2, RPBE and ωB97M-V are such single points on r²SCAN+rVV10's structures, and not those methods' own minima or saddles. RPBE has no dispersion term, so can put a state that dispersion binds, as it does a large adsorbed molecule, far too high.", "search": "Each changed surface was searched with the potential PET-MAD-S 1.6, learned from r²SCAN without spin, with D3(BJ) added, in 144 to 480 relaxations from random starts, short hot dynamics, ligands placed anew and hops of anions. That potential was shown Mg in place of Co, and Zn for the reacting atom. The lowest forms were then annealed and ranked again by a second learned potential, for further starts. Only forms in which every ligand is whole and bonded to the reacting atom, and no other metal atom has moved by over 1.6 Å, were counted. Those counts include a deeper search, from new starts and with more moves of anions, for the surface without its Co atom and 2 Cl. The vacancy was also searched without the limit on moves, which gained 0.1 eV at most. More starts were then made from these states' forms and their relatives' (with other ligands, or more or fewer, on this slab or a like one), and most were first relaxed and ranked with a second learned potential. Such a start led DFT to the given form of [the surface with 1 N₂H₄ on its Co atom]. This record's counts and times leave out that ranking, and the starts that weren't kept. Molecules' shapes and spins were searched with the learned potential OrbMol-v2. DFT relaxed the lowest one or few of each, and its own lowest is given. A lower form may exist.", "crystal": "The bulk crystal is CoCl₂ in the space group R-3m, relaxed in r²SCAN+rVV10, with a 7×7×7 mesh of k-points. It starts as a ferromagnet, and its largest moment in μB ends at 2.7 in HSE06-D3(BJ), 2.5 in RPBE, 2.5 in rev-vdW-DF2, 2.6 in r²SCAN+rVV10 and 2.7 in ωB97M-V."}, "known_errors": ["This sort of step hasn't been checked against measurements on surfaces.", "A search with twice the effort and another seed led DFT to a form of one of the changed surfaces over 0.1 eV lower in 11 of 46 repeated cases (by up to 1.33 eV). Those repeats were made without any deeper search. On halides, slabs with 1.5 to 2.1 times the atoms changed 12 cases' energies by 0.076 eV on average (2.1% of their mean size), and by at most 0.22. VASP, on the same structures and where it found the same total moments, changed 26 cases' energies by 0.035 eV on average (1.3% of their mean size), and by at most 0.18. A finer k-mesh changed 24 cases' energies by 0.007 eV on average (0.2% of their mean size), and by at most 0.08.", "With two or more ligands on the atom, one search alone can miss a far lower form. ", "Molecules and crystals passed our check of the changes between like cases, against measured or tabulated enthalpies, which include the vibrations that these energies lack. r²SCAN+rVV10's mean errors, with their shares of the enthalpies' mean size, were 0.17 eV (5%) for 19 sublimations of halides, 0.10 eV (9%) for 13 gaseous dimers and adducts, 0.31 eV (33%) for 9 gas reactions that each exchange two to four F for Cl (half of it from InF₃ alone) and 0.33 eV (35%) for 4 reactions that form gaseous acetylacetonates. In the first two groups its values mostly lie above the enthalpies. On r²SCAN+rVV10's structures the four shares were 4, 8, 50 and 52% in HSE06-D3(BJ); 11, 10, 39 and 46% in rev-vdW-DF2; 43, 42, 41 and 53% in RPBE; 4, 5, 35 and 24% in ωB97M-V.", "Energies are electronic ones, extrapolated to no smearing, with no zero-point, thermal or entropy terms and no spin–orbit coupling. They hold for this slab and coverage, and the slab's size wasn't varied for this case.", "These are differences between minima. No barrier was calculated, nor any decomposition of the ligands, and each gas is the one written molecule, though some would condense or form larger ones."], "values": [{"quantity": "energy to take up the last ligand", "definition": "[the starting surface] + N₂H₄ → [the surface with 1 N₂H₄ on its Co atom]", "eV": {"r²SCAN+rVV10": -1.4, "HSE06-D3(BJ)": -1.21, "rev-vdW-DF2": -1.39}}, {"quantity": "energy for the atom to leave with its ligands", "definition": "[the surface with 1 N₂H₄ on its Co atom] → [the surface without its Co atom and 2 Cl] + CoCl₂(N₂H₄)", "eV": {"r²SCAN+rVV10": 2.92, "HSE06-D3(BJ)": 2.96, "rev-vdW-DF2": 2.31}}, {"quantity": "energy for the atom to leave as its plain halide", "definition": "[the starting surface] → [the surface without its Co atom and 2 Cl] + CoCl₂", "eV": {"r²SCAN+rVV10": 2.85, "HSE06-D3(BJ)": 3.03, "rev-vdW-DF2": 2.12, "RPBE": 0.88, "ωB97M-V": 3.11}, "agreement": "The 4 methods with dispersion agree on the sign, and span 0.99 eV, or 35% of r²SCAN+rVV10's value. RPBE, without dispersion, has the same sign as r²SCAN+rVV10."}, {"quantity": "energy of the whole removal from this site", "definition": "[the starting surface] + N₂H₄ → [the surface without its Co atom and 2 Cl] + CoCl₂(N₂H₄)", "eV": {"r²SCAN+rVV10": 1.52, "HSE06-D3(BJ)": 1.75, "rev-vdW-DF2": 0.92, "RPBE": -0.04, "ωB97M-V": 1.86}, "agreement": "The 4 methods with dispersion agree on the sign, and span 0.94 eV, or 62% of r²SCAN+rVV10's value. RPBE, without dispersion, has the opposite sign to r²SCAN+rVV10."}, {"quantity": "energy of the whole removal from the bulk crystal", "definition": "[one Co atom's share of the bulk crystal] + N₂H₄ → CoCl₂(N₂H₄)", "eV": {"r²SCAN+rVV10": 0.97, "HSE06-D3(BJ)": 1.08, "rev-vdW-DF2": 0.68, "RPBE": -0.14, "ωB97M-V": 1.13}, "agreement": "The 4 methods with dispersion agree on the sign, and span 0.45 eV, or 46% of r²SCAN+rVV10's value. RPBE, without dispersion, has the opposite sign to r²SCAN+rVV10."}], "notes": ["With 1 N₂H₄, 1 of the surface's own Cl has gone to a new site, and that state's energy includes this, on which the methods can differ much.", "In RPBE and rev-vdW-DF2 a slab has next to no gap where r²SCAN+rVV10 gives it one, so those values are less sure.", "HSE06-D3(BJ)'s values are less sure, since the program warned of the starting surface, the surface with 1 N₂H₄ on its Co atom and the surface without its Co atom and 2 Cl (dispersion reference change).", "D3's coefficients for Co switch near these structures, by a step of about 0.05 eV for each such atom, so HSE06-D3(BJ)'s values, and any that build on them, are less sure."], "states": {"about": "All of these are r²SCAN+rVV10's, unless a key names another method. An atom's number is its place in the cell, and a bonded neighbour is any atom within about 1.3 times the sum of the covalent radii. Atoms' moments are Hirshfeld's. A slab's gap and edges are those of the whole thin slab at its k-points, surface states and underside included, so they aren't the material's own. Where a molecule has no bound empty level, its LUMO is a state of its box. The dipole is the whole cell's, and is positive where its positive end is on top. Numbers differ from state to state. Positions are those of the reacting atom, its ligands and their bonded neighbours, or of the atoms around a vacancy, with the vacuum along +z.", "each": [{"state": "the starting surface", "formula": "Co₂₄Cl₄₈", "bonded_neighbours_Å": {"Co15": "Cl63 2.32, Cl62 2.32, Cl44 2.35, Cl60 2.49, Cl45 2.49"}, "bonds_that_tie_it_to_the_surface_Å": {"Co15": [2.32, 2.32, 2.35, 2.49, 2.49]}, "bader_charges_e": {"Co15": 1.21}, "moments_muB": {"cell": 72.0, "Co15": 2.64, "sizes on the other Co": "2.62 to 2.64"}, "gap_eV": {"r²SCAN+rVV10": 1.56, "HSE06-D3(BJ)": 3.9}, "band_edges_from_the_vacuum_eV": {"r²SCAN+rVV10": {"highest_filled": -6.66, "lowest_empty": -5.1}, "HSE06-D3(BJ)": {"highest_filled": -7.62, "lowest_empty": -3.72}}, "dipole_e_Å": 0.01, "positions_Å": "Co15 14.56 9.95 13.64; Cl44 14.70 9.74 11.30; Cl45 14.06 7.51 13.74; Cl60 17.00 9.46 13.74; Cl62 15.25 12.11 14.14; Cl63 12.31 10.15 14.15"}, {"state": "the surface with 1 N₂H₄ on its Co atom", "formula": "Co₂₄N₂H₄Cl₄₈", "other_starts_relaxed_by_dft_lie_higher_by_eV": [0.14, 0.14, 0.14], "bonded_neighbours_Å": {"Co15": "N73 2.07, Cl63 2.34, Cl44 2.38, Cl45 2.39, Cl60 2.44"}, "bonds_that_tie_it_to_the_surface_Å": {"Co15": [2.34, 2.38, 2.39, 2.44]}, "ligands'_bonds_to_metal_atoms_Å": ["N₂H₄: N73–Co15 2.07, N74–Co10 2.12"], "rise_from_its_starting_place_Å": 0.11, "bader_charges_e": {"Co15": 1.22, "N73": -0.78, "sum over the ligands": 0.17}, "moments_muB": {"cell": 72.0, "Co15": 2.63, "sizes on the other Co": "2.61 to 2.64"}, "gap_eV": {"r²SCAN+rVV10": 0.59, "HSE06-D3(BJ)": 3.11}, "band_edges_from_the_vacuum_eV": {"r²SCAN+rVV10": {"highest_filled": -6.14, "lowest_empty": -5.55}, "HSE06-D3(BJ)": {"highest_filled": -7.37, "lowest_empty": -4.26}}, "dipole_e_Å": -0.31, "positions_Å": "Co10 17.55 11.94 13.97; Co15 14.38 9.73 13.75; Cl44 14.61 9.75 11.38; Cl45 14.01 7.37 13.74; Cl60 16.82 9.50 13.75; Cl63 12.13 9.93 14.33; N73 14.63 11.68 14.40; N74 15.53 12.47 13.59; H75 15.09 11.66 15.33; H76 13.73 12.15 14.48; H77 15.25 12.35 12.61; H78 15.42 13.45 13.82"}, {"state": "N₂H₄", "formula": "N₂H₄", "other_starts_relaxed_by_dft_lie_higher_by_eV": [0.12], "bader_charges_e": {"N1": -0.69}}, {"state": "the surface without its Co atom and 2 Cl", "formula": "Co₂₃Cl₄₆", "other_starts_relaxed_by_dft_lie_higher_by_eV": [0.93], "bonded_neighbours_Å": {"Cl43": "Co7 2.34, Co23 2.34", "Cl59": "Co10 2.22, Co23 2.44", "Cl60": "Co16 2.22, Co7 2.44", "Co23": "Cl43 2.34, Cl53 2.43, Cl59 2.44, Cl56 2.50, Cl50 2.50, Cl48 2.52", "Co7": "Cl43 2.34, Cl53 2.43, Cl60 2.44, Cl45 2.50, Cl32 2.51, Cl30 2.52", "Co10": "Cl59 2.22, Cl58 2.27, Cl57 2.29, Cl56 2.29", "Co16": "Cl60 2.22, Cl61 2.27, Cl47 2.29, Cl45 2.29"}, "moments_muB": {"cell": 69.0, "sizes on the other Co": "2.60 to 2.64"}, "gap_eV": {"r²SCAN+rVV10": 1.39, "HSE06-D3(BJ)": 3.7}, "dipole_e_Å": 0.09, "positions_Å": "Co7 14.15 7.48 11.44; Co10 18.08 11.65 13.58; Co16 11.62 7.37 13.58; Co23 16.99 9.37 11.44; Cl43 14.69 9.75 11.33; Cl59 17.01 9.72 13.85; Cl60 13.81 7.60 13.85"}, {"state": "CoCl₂(N₂H₄)", "formula": "CoN₂H₄Cl₂", "other_starts_relaxed_by_dft_lie_higher_by_eV": [0.02, 0.02], "bonded_neighbours_Å": {"Co1": "N4 2.05, Cl3 2.11, Cl2 2.15"}, "bader_charges_e": {"Co1": 1.11, "Cl2": -0.63, "Cl3": -0.61, "N4": -0.75}, "moments_muB": {"molecule": 3.0, "Co1": 2.57, "Cl3": 0.19, "Cl2": 0.15}, "homo_lumo_gap_eV": {"r²SCAN+rVV10": 1.82, "HSE06-D3(BJ)": 4.24}, "positions_Å": "Co1 7.63 6.64 8.54; Cl2 6.96 6.26 6.54; Cl3 7.99 5.92 10.49; N4 7.99 8.65 8.36; N5 8.84 8.92 7.23; H6 8.48 8.96 9.19; H7 7.10 9.14 8.31; H8 8.48 8.34 6.47; H9 8.75 9.89 6.96"}, {"state": "CoCl₂", "formula": "CoCl₂", "bonded_neighbours_Å": {"Co1": "Cl2 2.06, Cl3 2.06"}, "bader_charges_e": {"Co1": 1.06, "Cl3": -0.53}, "moments_muB": {"molecule": 3.0, "Co1": 2.58, "Cl2": 0.21, "Cl3": 0.21}}]}, "run_times": ["r²SCAN+rVV10 relaxation in our DFT code, with the learned potential PET-MAD choosing the steps, 9 runs (69 to 78 atoms): 333 to 2,125 s each on 16 vCPUs (AMD EPYC, AMD EPYC 9755, Intel Xeon).", "r²SCAN+rVV10 single point in our DFT code, with a search for lower electronic states, 9 runs (69 to 78 atoms): 234 to 961 s each on 16 vCPUs (AMD EPYC, AMD EPYC 9755, Intel Xeon, Intel Xeon 6975P-C).", "search for low forms with the learned potential PET-MAD and D3(BJ), 5 runs (69 to 78 atoms): 592 to 1,533 s each on 16 vCPUs (AMD EPYC).", "search for low forms with the learned potential PET-MAD and D3(BJ) (72 atoms): 906 s on 32 vCPUs (Intel Xeon).", "rev-vdW-DF2 single point in our DFT code, with a search for lower electronic states, 4 runs (69 to 78 atoms): 100 to 575 s each on 16 vCPUs (AMD EPYC, AMD EPYC 9755).", "RPBE single point in our DFT code, with a search for lower electronic states, 4 runs (69 to 78 atoms): 73 to 662 s each on 16 vCPUs (AMD EPYC, AMD EPYC 9755).", "HSE06-D3(BJ) single point in our DFT code, with a search for lower electronic states, 3 runs (69 to 78 atoms): 38 to 58 s each on one H100.", "ωB97M-V single point in our DFT code, with a search for lower electronic states, 3 runs (69 to 72 atoms): 124 to 126 s each on one H200.", "anneals by molecular dynamics, and relaxations with a learned potential, and not DFT, 3 runs (69 to 78 atoms): 107 to 114 s each on one shared H100.", "search for a molecule's low forms with the learned potential OrbMol-v2, 3 runs (3 to 9 atoms): 11 to 39 s each on 8 vCPUs (AMD EPYC, Intel Xeon).", "r²SCAN+rVV10 relaxation of a molecule in our DFT code, with the learned potential OrbMol-v2 choosing the steps, 6 runs (3 to 9 atoms): 25 to 458 s each on 16 vCPUs (AMD EPYC, Intel Xeon).", "r²SCAN+rVV10 single point of a molecule in our DFT code, with a search for lower electronic states, 3 runs (3 to 6 atoms): 27 to 79 s each on 8 vCPUs (AMD EPYC).", "rev-vdW-DF2 single point of a molecule in our DFT code, with a search for lower electronic states, 2 runs (3 to 6 atoms): 40 to 45 s each on 8 vCPUs (AMD EPYC).", "RPBE single point of a molecule in our DFT code, with a search for lower electronic states, 2 runs (3 to 6 atoms): 24 to 25 s each on 8 vCPUs (AMD EPYC).", "HSE06-D3(BJ) single point of a molecule in our DFT code, with a search for lower electronic states (6 atoms): 21 s on 8 vCPUs (AMD EPYC).", "ωB97M-V single point of a molecule in our DFT code, with a search for lower electronic states (6 atoms): 74 s on 8 vCPUs (AMD EPYC).", "r²SCAN+rVV10 single point of a molecule in our DFT code, with a search for lower electronic states, 3 runs (9 atoms): 91 to 144 s each on 16 vCPUs (AMD EPYC).", "rev-vdW-DF2 single point of a molecule in our DFT code, with a search for lower electronic states (9 atoms): 194 s on 16 vCPUs (Intel Xeon).", "RPBE single point of a molecule in our DFT code, with a search for lower electronic states (9 atoms): 23 s on 16 vCPUs (AMD EPYC).", "HSE06-D3(BJ) single point of a molecule in our DFT code, with a search for lower electronic states (9 atoms): 16 s on one H100.", "ωB97M-V single point of a molecule in our DFT code, with a search for lower electronic states (9 atoms): 32 s on one H100.", "HSE06-D3(BJ) single point of a molecule in our DFT code, with a search for lower electronic states (3 atoms): 17 s on one H200.", "ωB97M-V single point of a molecule in our DFT code, with a search for lower electronic states (3 atoms): 27 s on one H200.", "HSE06-D3(BJ) single point in our DFT code, with a search for lower electronic states (69 atoms): 52 s on one H200.", "r²SCAN+rVV10 single point of the bulk crystal in our DFT code, with a search for lower electronic states (3 atoms): 8 s on 16 vCPUs (AMD EPYC).", "rev-vdW-DF2 single point of the bulk crystal in our DFT code, with a search for lower electronic states (3 atoms): 6 s on 16 vCPUs (AMD EPYC).", "RPBE single point of the bulk crystal in our DFT code, with a search for lower electronic states (3 atoms): 6 s on 16 vCPUs (AMD EPYC).", "HSE06-D3(BJ) single point of the bulk crystal in our DFT code, with a search for lower electronic states (3 atoms): 100 s on 16 vCPUs (AMD EPYC).", "ωB97M-V single point of the bulk crystal in our DFT code, with a search for lower electronic states (3 atoms): 30 s on one H200."]}